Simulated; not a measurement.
{"film": "amorphous Ta₂O₅", "guest": "Be", "charge": "+2", "method": "Plane-wave PAW DFT in our DFT code, at Γ, in fixed periodic cells with one added atom of the guest. Many starts were proposed by a learned potential, and r²SCAN found every structure here, with a cutoff of 330 eV, coarse grids and a held total spin. Energies are single points at those structures, with a free spin and the program's search for lower electronic states, in r²SCAN, r²SCAN+rVV10 and PBEsol at 570 eV, and in HSE06 and DD-PBE0 at 510 eV. (The cutoffs are smooth, and the program's warnings quote their upper ends, 10% higher.) Another method may prefer another site, spin or path than r²SCAN's. DD-PBE0 is PBE0 with 1/ε∞ of exact exchange, here 0.23. A full shell with a wide gap was tested for a magnetic state only in r²SCAN. There is no spin–orbit coupling, and no thermal or zero-point term. A cell's highest filled and lowest empty Kohn–Sham levels are given where they lie at the guest, shifted for its images, which can put them outside the gap.", "cells": "The film is modelled by 6 periodic cells, with no surface, which were chosen from 8 for a low energy and a wide gap. First the learned potential PET-MAD-S 1.6 quenched them from the melt at a median rate of about 70 K/ps, with springs to keep hot anions from pairing. r²SCAN, in an earlier build of our DFT code, then aged each by keeping whichever of over 100 local disturbances lowered it, and r²SCAN+rVV10 relaxed it to zero stress. This record uses 3 of them.", "check_against_measurements": "This film and charge haven't been checked. In the method's main check, which it missed, singly charged ions' barriers in SiO₂ and As₂Se₃ were about a quarter too low. Six looser comparisons were from 56% too low to 31% too high, and four disputed or doubtful measurements were missed by factors of 2 to 9.", "known_errors": "Cells' barriers scatter by a median 21% of their mean. A missed chain leaves a barrier too high, and a missed site too low. Searched twice as hard from another seed, 11 barriers under 2.8 eV moved by a mean of 7% (37% at worst). Higher ones are usually too high: 11 moved by a mean of 12% (39% at worst), mostly downwards. The RPA, at r²SCAN's structures, differed from 113 full shells' barriers by a mean of 4%, and VASP's r²SCAN from 14 barriers by 1%. In cells four times as large, 9 barriers at charge +1 moved by a mean of 1.4%, and 3 other saddles weren't found again. Real films have rarer and deeper traps, and other defects, than a few small cells do.", "film_alone": {"atoms_in_a_cell": {"O": 75, "Ta": 30}, "density_g_per_cm3": 7.82, "r²SCAN_permittivity_at_Γ_as_a_median_of_three_cells": {"static": 22.33, "optical": 4.35}, "gap_at_Γ_eV": {"r²SCAN": 3.74, "r²SCAN+rVV10": 3.73, "PBEsol": 3.27, "HSE06": 4.81, "DD-PBE0": 5.39}}, "definitions": "A cell's barrier is the highest top on the lowest chain of hops found that takes the guest from its lowest site to a site at least 10 Å away, and counts from the lowest site. The search, in r²SCAN, pulled the guest from the low sites in many directions, ran elastic bands between some of them, converged the saddles that mattered, and relaxed to both sides of each. The other methods were run only at the first site and r²SCAN's one or two highest tops, so they can miss their own highest. It's that atom's own barrier, with no field and no other defect. The charge is the whole cell's, and the barrier has no correction for its images. The film's strain energy is that of its atoms as they stand, with the guest taken away, over the untouched film. Its lasting change compares the last site with the first, each emptied and relaxed. Two of the film's atoms count as bonded up to 0.33 Å over their covalent radii's sum, unless both are Si, Ge, B or P and they share two or more N, O or C neighbours. A bond is listed as broken or made only if their distance also changes by over 0.5 Å, and a metal's contacts with metals, Si or Ge aren't listed.", "this_charge's_mean_energy_over_the_stablest_at_mid-gap_eV": {"r²SCAN": 0.0, "HSE06": 0.0}, "mean_barrier_eV": {"r²SCAN": 1.8, "r²SCAN+rVV10": 1.81, "PBEsol": 1.71, "HSE06": 1.75, "DD-PBE0": 1.75}, "methods_spread_percent_of_r²SCAN's": 6, "methods_agree_on_the_cells'_order": true, "rates": {"about": "log₁₀ of the rate a second of such a move, from each method's mean barrier, with an assumed prefactor of 10¹³ a second, no field, and the film and the charge unchanged. An error of 0.2 eV is 1.5 powers of ten at 400 °C.", "100 °C": {"r²SCAN": -11.3, "r²SCAN+rVV10": -11.4, "PBEsol": -10.1, "HSE06": -10.6, "DD-PBE0": -10.6, "r²SCAN's_slowest_and_fastest_cells": [-16.6, -6.6]}, "400 °C": {"r²SCAN": -0.5, "r²SCAN+rVV10": -0.6, "PBEsol": 0.2, "HSE06": -0.1, "DD-PBE0": -0.1, "r²SCAN's_slowest_and_fastest_cells": [-3.4, 2.1]}}, "by_cell": {"cell 1": {"search": "159 pulls and 12 bands met 94 sites and 13 converged saddles, in 6,360 force calls, of which the last 4,024 gained little or nothing.", "barrier_eV": {"PBEsol": 2.09, "HSE06": 2.17, "DD-PBE0": 2.17}, "r²SCAN": {"lowest_site": {"film's_bonds_changed": {"broken": {"Ta–O": 1}, "made": {"Ta–O": 1}}, "neighbours_Å": "O 1.64, O 1.68, O 1.68, O 1.70", "guest's_Bader_charge_e": 1.77, "cell's_moment_μB": 0, "film's_strain_energy_eV": 3.05, "atoms_within_3.6_Å_of_the_guest_xyz": "O -1.13 0.75 0.93; O -0.36 0.97 -1.32; O 1.56 0.34 0.53; O -0.23 -1.65 -0.29; Ta -1.62 2.33 -0.36; O 0.49 -0.18 2.99; O 2.04 0.25 -2.23; Ta -1.28 0.30 2.81; O 0.21 3.10 0.17; Ta -1.23 -2.22 -1.86; Ta 3.05 0.52 -0.75; O -0.57 -1.01 -3.03; Ta 0.30 0.85 -3.14; Ta 2.36 0.28 2.47; O -2.44 -1.12 2.22"}, "highest_top": {"distance_from_the_lowest_site_Å": 8.5, "film's_bonds_changed_since_then": {"broken": {"Ta–O": 1}, "made": {"Ta–O": 1}}, "neighbours_Å": "O 1.50, O 1.51", "guest's_Bader_charge_e": 1.77, "cell's_moment_μB": 0, "film's_strain_energy_eV": 2.94, "atoms_within_3.6_Å_of_the_guest_xyz": "O 0.89 -1.20 -0.12; O -0.38 1.46 0.02; O 1.10 0.34 1.97; O 0.63 0.29 -2.57; Ta 1.11 2.28 0.91; O -1.36 0.30 2.47; Ta 1.69 -1.68 1.59; O 2.71 1.70 0.15; O -0.05 -2.17 2.38; O -0.14 -2.40 -2.17; Ta 1.49 -1.52 -2.49; O -2.16 1.82 -1.99; O 3.05 -0.44 -1.75; Ta 0.03 -0.32 3.56"}, "hops": [{"top_eV": 1.64, "neighbours_at_the_top_Å": "O 1.55, O 1.70, O 1.77", "next_site_eV": 0.67, "neighbours_there_Å": "O 1.56, O 1.57, O 1.61", "guest_moves_Å": 3.5, "film's_largest_move_Å": 0.8, "lesser_sites_passed": 1}, {"top_eV": 1.28, "top_is": "the highest point of a pull or a band, as no saddle converged", "neighbours_at_the_top_Å": "O 1.52, O 1.53, O 2.06", "next_site_eV": 0.7, "neighbours_there_Å": "O 1.61, O 1.64, O 1.68, O 1.82", "guest_moves_Å": 0.4, "film's_largest_move_Å": 0.4}, {"top_eV": 1.52, "neighbours_at_the_top_Å": "O 1.56, O 1.61, O 1.63", "next_site_eV": 0.71, "neighbours_there_Å": "O 1.64, O 1.64, O 1.65, O 1.74", "guest_moves_Å": 2.6, "film's_largest_move_Å": 0.8, "lesser_sites_passed": 1}, {"top_eV": 2.01, "neighbours_at_the_top_Å": "O 1.56, O 1.61, O 1.66, O 2.17", "next_site_eV": 0.89, "neighbours_there_Å": "O 1.54, O 1.56, O 1.61", "guest_moves_Å": 4.2, "film's_largest_move_Å": 0.6, "lesser_sites_passed": 3}, {"neighbours_at_the_top_Å": "O 1.50, O 1.51", "next_site_eV": 1.23, "neighbours_there_Å": "O 1.51, O 1.54, O 1.59", "guest_moves_Å": 2.3, "film's_largest_move_Å": 0.5, "lesser_sites_passed": 1}, {"top_eV": 1.71, "neighbours_at_the_top_Å": "O 1.48, O 1.51, O 2.12, O 2.15", "next_site_eV": 1.07, "neighbours_there_Å": "O 1.51, O 1.52, O 1.57", "guest_moves_Å": 1.1, "film's_largest_move_Å": 0.3}], "film's_bonds_changed_at_the_end": {"broken": {"Ta–O": 1}}, "lasting_change_in_the_film_eV": 0.0}}, "cell 2": {"search": "341 pulls and 12 bands met 146 sites and 44 converged saddles, in 11,610 force calls, of which the last 3,914 gained little or nothing.", "barrier_eV": {"r²SCAN": 1.45, "r²SCAN+rVV10": 1.47, "PBEsol": 1.48, "HSE06": 1.44, "DD-PBE0": 1.44}, "r²SCAN": {"lowest_site": {"film's_bonds_changed": {"broken": {"Ta–O": 2}, "made": {"Ta–O": 3}}, "neighbours_Å": "O 1.63, O 1.64, O 1.66, O 1.71", "guest's_Bader_charge_e": 1.77, "cell's_moment_μB": 0, "highest_filled_level": {"over_the_film's_valence_edge_eV": -0.23, "share_on_the_guest": 0.01}, "film's_strain_energy_eV": 3.3, "atoms_within_3.6_Å_of_the_guest_xyz": "O -0.72 -1.08 0.99; O 1.07 0.50 1.14; O 0.89 -0.87 -1.10; O -1.15 1.24 -0.23; Ta 0.53 -0.89 2.57; O -1.39 -1.70 -1.70; O 0.96 2.44 -0.99; Ta 2.23 1.82 0.31; Ta -1.81 -2.39 -0.01; O 2.99 0.61 -0.91; Ta 0.12 -1.36 -2.89; O -0.29 0.57 -3.16; Ta -2.98 1.12 0.55; O -3.31 -0.68 -0.20; O 1.47 -2.55 1.83; Ta 2.99 -1.27 -1.40"}, "highest_top": {"distance_from_the_lowest_site_Å": 6.8, "film's_bonds_changed_since_then": {"broken": {"Ta–O": 6}, "made": {"Ta–O": 4}}, "neighbours_Å": "O 1.59, O 1.63, O 1.69, O 1.96", "guest's_Bader_charge_e": 1.77, "cell's_moment_μB": 0, "film's_strain_energy_eV": 4.18, "atoms_within_3.6_Å_of_the_guest_xyz": "O -0.65 1.45 0.01; O 1.52 -0.43 -0.41; O -0.67 -1.55 -0.06; O -0.06 -0.33 1.93; Ta 1.20 -2.25 0.09; Ta -0.68 1.63 2.12; O -2.33 0.26 1.70; Ta -1.69 -1.64 1.84; O 1.17 2.11 2.14; O 2.34 1.99 -1.16; O 0.33 -1.37 -2.98; O 1.67 -2.54 1.89"}, "hops": [{"top_eV": 1.25, "neighbours_at_the_top_Å": "O 1.63, O 1.65, O 1.70, O 1.97", "next_site_eV": 0.62, "neighbours_there_Å": "O 1.55, O 1.56, O 1.57", "guest_moves_Å": 4.6, "film's_largest_move_Å": 1.1, "lesser_sites_passed": 6}, {"top_eV": 1.09, "neighbours_at_the_top_Å": "O 1.57, O 1.63, O 1.69, O 2.15", "next_site_eV": 0.17, "neighbours_there_Å": "O 1.60, O 1.64, O 1.65, O 1.67", "guest_moves_Å": 2.7, "film's_largest_move_Å": 0.5, "lesser_sites_passed": 1}, {"top_eV": 1.14, "neighbours_at_the_top_Å": "O 1.54, O 1.60, O 1.62, O 2.18", "next_site_eV": 0.78, "neighbours_there_Å": "O 1.58, O 1.61, O 1.69", "guest_moves_Å": 4.1, "film's_largest_move_Å": 1.0, "lesser_sites_passed": 3}, {"top_eV": 1.3, "neighbours_at_the_top_Å": "O 1.49, O 1.51", "next_site_eV": 0.78, "neighbours_there_Å": "O 1.54, O 1.58, O 1.62", "guest_moves_Å": 1.3, "film's_largest_move_Å": 0.7}, {"top_eV": 1.45, "neighbours_at_the_top_Å": "O 1.59, O 1.63, O 1.69, O 1.96", "next_site_eV": 0.41, "neighbours_there_Å": "O 1.53, O 1.55, O 1.57", "guest_moves_Å": 1.9, "film's_largest_move_Å": 1.5, "lesser_sites_passed": 1}, {"top_eV": 1.37, "neighbours_at_the_top_Å": "O 1.45, O 1.49, O 2.17", "next_site_eV": 0.3, "neighbours_there_Å": "O 1.51, O 1.56, O 1.59", "guest_moves_Å": 2.8, "film's_largest_move_Å": 0.7, "lesser_sites_passed": 1}], "film's_bonds_changed_at_the_end": {"broken": {"Ta–O": 5}, "made": {"Ta–O": 4}}, "lasting_change_in_the_film_eV": 0.0}}, "cell 3": {"search": "5 paths that a learned potential proposed, 169 pulls and 14 bands met 139 sites and 25 converged saddles, in 7,640 force calls, of which the last 3,689 gained little or nothing.", "barrier_eV": {"r²SCAN": 1.75, "r²SCAN+rVV10": 1.78, "PBEsol": 1.57, "HSE06": 1.64, "DD-PBE0": 1.64}, "r²SCAN": {"lowest_site": {"film's_bonds_changed": "none", "neighbours_Å": "O 1.66, O 1.69, O 1.70, O 1.72", "guest's_Bader_charge_e": 1.78, "cell's_moment_μB": 0, "film's_strain_energy_eV": 3.07, "atoms_within_3.6_Å_of_the_guest_xyz": "O 0.32 -1.40 -0.83; O -0.30 0.99 -1.33; O -1.30 -0.76 0.80; O 0.55 0.77 1.44; Ta -0.77 -0.19 2.62; Ta -1.86 -2.23 -0.30; O 2.29 1.85 -0.84; O -2.37 -0.94 -1.78; O 0.61 -1.68 2.56; O 3.09 -0.55 0.09; Ta -2.16 1.11 -2.11; Ta 1.25 1.60 -2.51; O -2.80 1.57 -0.45; O 2.06 -0.35 -2.53; Ta 1.19 -2.13 -2.32; O -2.33 0.93 2.40"}, "highest_top": {"distance_from_the_lowest_site_Å": 8.9, "film's_bonds_changed_since_then": {"broken": {"Ta–O": 1}, "made": {"Ta–O": 2}}, "neighbours_Å": "O 1.55, O 1.55, O 1.60", "guest's_Bader_charge_e": 1.75, "cell's_moment_μB": 0, "film's_strain_energy_eV": 3.65, "atoms_within_3.6_Å_of_the_guest_xyz": "O -0.40 -1.49 0.10; O -0.46 1.25 -0.80; O 0.06 0.60 1.48; O 2.16 0.22 -0.92; Ta -0.97 -1.12 1.96; O 0.06 -0.64 -2.39; Ta 1.01 1.10 -2.12; Ta 0.13 2.52 0.84; O 1.58 2.64 -0.48; O -2.58 0.18 1.80; Ta -0.55 -2.39 -1.99; O 0.40 -1.97 2.87; O -2.43 -2.18 -1.49"}, "hops": [{"top_eV": 1.7, "neighbours_at_the_top_Å": "O 1.52, O 1.56, O 1.64", "next_site_eV": 0.7, "neighbours_there_Å": "O 1.62, O 1.62, O 1.64, O 1.72", "guest_moves_Å": 3.8, "film's_largest_move_Å": 0.8, "lesser_sites_passed": 2}, {"top_eV": 1.47, "neighbours_at_the_top_Å": "O 1.60, O 1.61, O 1.93, O 1.96", "next_site_eV": 0.96, "neighbours_there_Å": "O 1.60, O 1.65, O 1.70, O 1.75", "guest_moves_Å": 2.1, "film's_largest_move_Å": 0.9, "lesser_sites_passed": 3}, {"top_eV": 1.65, "neighbours_at_the_top_Å": "O 1.61, O 1.62, O 1.66, O 2.16", "next_site_eV": 0.88, "neighbours_there_Å": "O 1.60, O 1.62, O 1.69, O 1.71", "guest_moves_Å": 2.5, "film's_largest_move_Å": 0.7, "lesser_sites_passed": 3}, {"top_eV": 1.68, "neighbours_at_the_top_Å": "O 1.50, O 1.55, O 1.69, O 2.01", "next_site_eV": 0.12, "neighbours_there_Å": "O 1.62, O 1.63, O 1.63, O 1.67", "guest_moves_Å": 2.4, "film's_largest_move_Å": 0.6}, {"top_eV": 1.46, "neighbours_at_the_top_Å": "O 1.53, O 1.54", "next_site_eV": 0.89, "neighbours_there_Å": "O 1.58, O 1.58, O 1.60", "guest_moves_Å": 2.5, "film's_largest_move_Å": 0.5, "lesser_sites_passed": 1}, {"top_eV": 1.75, "neighbours_at_the_top_Å": "O 1.55, O 1.55, O 1.60", "next_site_eV": 1.02, "neighbours_there_Å": "O 1.58, O 1.66, O 1.70, O 1.71", "guest_moves_Å": 3.4, "film's_largest_move_Å": 0.9, "lesser_sites_passed": 3}], "film's_bonds_changed_at_the_end": "none", "lasting_change_in_the_film_eV": 0.0}}}, "run_times": ["further relaxations at one charge, in r²SCAN at the searches' cutoff, in our DFT code, 3 runs (106 atoms): 76 to 95 s each on one H100.", "a stretch of the search for hops, in r²SCAN at the searches' cutoff, in our DFT code, 4 runs (106 atoms): 368 to 1,154 s each on one H100.", "bands that could complete a lower chain, in r²SCAN at the searches' cutoff, in our DFT code, 3 runs (106 atoms): 20 to 25 s each on one H100.", "single points in r²SCAN, with the search for lower states, in our DFT code, 9 runs (105 to 106 atoms): 347 to 1,849 s each on 8 vCPUs (AMD EPYC 9755).", "single points in r²SCAN, then r²SCAN+rVV10, then PBEsol, with the search for lower states, in our DFT code, 9 runs (106 atoms): 215 to 544 s each on 8 vCPUs (AMD EPYC 9755).", "single points in HSE06, then DD-PBE0, with the search for lower states, in our DFT code, 9 runs (106 atoms): 17 to 29 s each on one H100.", "relaxations of the film with the guest taken out, in r²SCAN at the searches' cutoff, in our DFT code, 3 runs (105 atoms): 278 to 1,083 s each on 4 vCPUs (AMD EPYC 9755).", "searches for saddles and their ends with a learned potential, and not DFT, 2 runs (106 atoms): 456 to 527 s each on one shared H100.", "saddles from proposed paths, in r²SCAN at the searches' cutoff, in our DFT code (106 atoms): 119 s on one H100."]}